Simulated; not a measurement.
{"formula": "NaTlUCl6", "space_group": "P-31c", "property": "refractive index and optical absorption", "method": {"name": "r²SCAN+U by independent particles, moved to HSE06's gap, without excitons, local fields, phonons or spin–orbit coupling", "program": "dft", "known_error": "We have no test on magnets, and in our tests on 54 other crystals with direct gaps over 1.2 eV, it missed the refractive index measured below the gap by 3% on average."}, "notes": ["In a magnet one shift for all transitions is crude, and those within an ion's own shell, which colour many such crystals, are missing. With Tl and uranium, spin–orbit coupling could lower the edge by anything from almost nothing to about 1.2 eV, and no value from this spectrum is corrected for that. If p, d or f levels of Tl and uranium form a band edge, spin–orbit coupling mixes them, which can brighten a weak or forbidden transition, though not one that parity forbids. r²SCAN+U misplaces the f levels of uranium, so the transitions from or to them are unreliable.", "Spin–orbit coupling, which is left out, splits a partly filled f shell, and may change the gap and this spectrum markedly.", "The onsets share the error of HSE06's gap. We have no test on such magnets, and in our tests on four magnetic dioxides of actinides HSE06 missed the measured gap by 0.3 eV on average.", "The remaining notes are on the crystal's structure and ground state.", "The ground state's moments on uranium are the spins alone, without the orbital moments that spin–orbit coupling brings. The real moments on uranium, and their order, may be quite different, or they may vanish.", "In our tests on UO₂, CeO₂ and CeF₃, the gap in r²SCAN+U was about 1 to 3 eV too narrow (against the measured gaps in Chen and Kaltsoyannis, J. Phys. Chem. C 126, 11426, 2022; Lukens et al., Chemical Science, 2023; and Itoh et al., Journal of Luminescence, 2009).", "With spin–orbit coupling a gap in r²SCAN+U is usually too narrow, so it needn't be nearer the real one than the gap without.", "r²SCAN+U can choose the wrong magnetic order, or give one to a crystal that really has none."], "caution": "The crystal's structure or ground state is in some doubt; see the notes after the results.", "structure": {"cell": {"a": 7.1, "c": 13.579}, "sites": [["Na", "2c", "1/3", "2/3", 0.25], ["Tl", "2b", 0, 0, 0], ["U", "2d", "2/3", "1/3", 0.25], ["Cl", "12i", 0.0177, 0.377, 0.6374]], "relaxed_in": "r²SCAN+U (U = 1 eV on uranium)", "starting_structure": "a calculated one from the Alexandria database"}, "values": {"refractive_index_at_long_wavelengths": 1.71, "electronic_permittivity": 2.94, "refractive_index_at_589_nm": 1.75, "birefringence_at_long_wavelengths": 0.003, "birefringence_at_589_nm": 0.003, "abbe_number": 30, "onset_of_direct_absorption_at_1_per_μm_eV": 3.28, "onset_above_band_gap_eV": 0.06, "onset_of_direct_absorption_at_10_per_μm_eV": 5.44, "direct_absorption_at_589_nm_per_μm": 0, "efficiency_of_an_ideal_solar_cell_0.5_μm_thick_by_direct_absorption_percent": 0.7}, "ground_state": {"method": "r²SCAN+U", "program": "dft", "energy_above_hull_meV_per_atom": 3, "magnetic_order": "ferromagnetic", "kind_of_order_is_decided_in_this_method": false}, "notes_on_the_results": {"notes": ["Every transition is moved up by 1.38 eV, which makes the least direct gap 3.27 eV, as in HSE06. The band gap in HSE06 is 3.22 eV, and without phonons nothing is absorbed between the two.", "The transition across r²SCAN+U's least direct gap, at M, is forbidden or nearly so: its Kane energy 2|p|²/m is under 0.01 eV. No transition at that point up to 3.0 eV higher has a mean Kane energy of 1 eV.", "The polarisations' onsets lie close together: their spread, from where one reaches 1 per μm to where all do, is 0.03 eV.", "Up to 10 eV, the mean ε₂, smoothed by 0.1 eV, has 5 peaks, of which the lowest in energy and the most prominent are 0.39 at 4.5 eV, 1.7 at 5.8 eV, 2.5 at 6.8 eV and 5.8 at 8.0 eV.", "The remaining notes are on the crystal's structure and ground state.", "The magnetic order is undecided, since the lowest states are too close to rank with confidence. The spins lie 7.1 Å or more apart and hardly couple, so they would be paramagnetic at all but the lowest temperatures.", "The gap depends on the order: in r²SCAN+U and on the same k-points, another state, with opposed spins and no net moment, has a gap that is 0.06 eV wider."]}, "run_times": {"this_property": ["HSE06 single point with band energies (18 atoms, 18 k-points, bands at 5 k-points, spin-polarised): 6.3 min on 16 vCPUs (Intel Xeon).", "HSE06 single point with band energies (18 atoms, 18 k-points, bands at 5 k-points, spin-polarised): 3.9 min on 32 vCPUs (Intel Xeon).", "PBEsol+U single point, 2 runs (18 atoms, 2×2×2 k-mesh, spin-polarised): 22 to 29 s each on 4 vCPUs (Intel Xeon).", "PBEsol+U search for the lowest filling of the orbitals (18 atoms, 2×2×2 k-mesh, spin-polarised, light settings): 1.9 min on 4 vCPUs (Intel Xeon).", "r²SCAN+U single point with independent-particle optics, 2 runs (18 atoms, 75 k-points, spin-polarised): 55 s (1 k-point for the optics, 60 empty bands) and 6.4 min (126 empty bands, k·p interpolation between the k-points) on 16 vCPUs.", "Together these used 5.9 vCPU-hours."]}}